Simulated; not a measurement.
{"formula": "CsLi2OsBr8", "space_group": "P-1", "property": "relaxed structure and formation energy", "method": {"name": "r²SCAN+rVV10", "program": "dft"}, "notes": ["The values with spin–orbit coupling rest on a further run, with no atom moved and the spins started along c. All the others leave it out.", "The hull is built from a list of measured and predicted phases of these elements, in the same method. Most of those were relaxed by a learned potential and then loosely by DFT, which in a few left the potential's cell as it was.", "In our tests the cohesive energies of 22 transition metals missed by 0.4 eV per atom on average, and a compound carries its elements' errors in proportion.", "A label such as Br1 counts that element's sites, in the structure's order.", "The formation energy is relative to bcc Cs, bcc Li, hcp Os and solid Br₂.", "Our list of phases has no other structure of this formula, so none was compared.", "Its gap is called direct or indirect in the zone of the magnetic cell, which is twice as large as the crystal's primitive cell and folds its bands.", "Without a U, the gap in r²SCAN+rVV10 of a compound with moments on an open d shell can be several times too narrow.", "With spin–orbit coupling a gap in r²SCAN+rVV10 is usually too narrow, so it needn't be nearer the real one than the gap without.", "The magnetic orders were compared without spin–orbit coupling, which is strong on Os, and can change which is lowest.", "r²SCAN+rVV10 can choose the wrong magnetic order, or give one to a crystal that really has none."], "values": {"formation_energy_eV_per_atom": -1.01, "energy_above_hull_meV_per_atom": 49, "cohesive_energy_eV_per_atom": 3.05, "band_gap_eV": 0.7, "gap_is_direct": false, "least_direct_gap_eV": 0.71, "density_g_per_cm3": 4.6, "volume_Å3_per_atom": 29.4, "magnetic_order": "antiferromagnetic", "kind_of_order_is_decided_in_this_method": true, "net_moment_μB_per_formula_unit": 0.0, "formation_energy_with_spin_orbit_eV_per_atom": -1.01, "band_gap_with_spin_orbit_eV": 0.5, "dimensions_of_bonding": 3, "is_polar": false, "nearest_neighbours_Å": {"Li–Br": 2.42, "Os–Br": 2.44, "Cs–Br": 3.7}, "neighbours": {"Cs": "12 Br at 3.70 to 3.98 Å [CsBr₁₂ cuboctahedron]", "Li": "4 Br at 2.42 to 2.63 Å [LiBr₄ tetrahedron, angles 100 to 123°]", "Os": "6 Br (2 at 2.44 and 4 at 2.49 Å) [OsBr₆ octahedron]", "Br1": "1 Os at 2.49 Å, 1 Li at 2.63 Å and 2 Cs at 3.70 and 3.98 Å", "Br2": "1 Os at 2.44 Å and 1 Cs at 3.79 Å", "Br3": "1 Os at 2.49 Å, 1 Li at 2.59 Å and 1 Cs at 3.80 Å", "Br4": "2 Li at 2.42 and 2.47 Å (76° apart) and 2 Cs at 3.74 and 3.81 Å"}, "shortest_distances_of_other_pairs_Å": {"Li–Li": 3.0}, "lowest_mixture_of_other_formulas": [{"formula": "Cs2OsBr6", "space_group": "I4/mmm", "share_of_atoms": 0.375, "formation_energy_eV_per_atom": -1.138, "structure_is_by_analogy": true}, {"formula": "LiBr", "space_group": "Fm-3m", "share_of_atoms": 0.333, "formation_energy_eV_per_atom": -1.736, "structure_is_from": "the Materials Project"}, {"formula": "OsBr5", "space_group": "P-1", "share_of_atoms": 0.25, "formation_energy_eV_per_atom": -0.213, "structure_is_from": "OQMD"}, {"formula": "Br2", "share_of_atoms": 0.042}], "energy_above_that_mixture_meV_per_atom": 49}, "structure": {"cell": {"a": 6.558, "b": 6.784, "c": 8.286, "alpha": 74.59, "beta": 85.22, "gamma": 83.88}, "sites": [["Cs", "1a", 0, 0, 0], ["Li", "2i", 0.4659, 0.4697, 0.8319], ["Os", "1g", 0, 0.5, 0.5], ["Br", "2i", 0.0719, 0.5416, 0.7788], ["Br", "2i", 0.2135, 0.1751, 0.5504], ["Br", "2i", 0.2999, 0.6939, 0.3732], ["Br", "2i", 0.4718, 0.2131, 0.1059]], "relaxed_in": "r²SCAN+rVV10", "before_relaxation": {"source": "a calculated one from the Alexandria database", "space_group": "P-1", "cell": {"a": 6.593, "b": 7.464, "c": 8.648, "alpha": 74.99, "beta": 83.81, "gamma": 85.78}, "sites": [["Cs", "1a", 0, 0, 0], ["Li", "2i", 0.4764, 0.4841, 0.8321], ["Os", "1g", 0, 0.5, 0.5], ["Br", "2i", 0.082, 0.5166, 0.7729], ["Br", "2i", 0.2006, 0.2053, 0.5262], ["Br", "2i", 0.3076, 0.6786, 0.3728], ["Br", "2i", 0.4808, 0.2298, 0.0842]]}}, "notes_on_the_results": {"notes": ["DFT reaches this structure both by itself and after a learned potential has taken the relaxation's first steps. No distortion of lower symmetry was looked for, except any that an order of spins or orbitals brings, so the crystal may be unstable against one.", "Through its 4 Br, Li shares an edge with 1 Li, and corners with 2 Os. Through its 6 Br, Os shares corners with 4 Li. That count leaves out Cs."], "on_the_method": {"known_error": "On compounds with a large volume per atom in our tests, it missed measured formation enthalpies by 0.06 eV per atom and volumes by 1.7% on average. Its competing phases and elements may have used any of our builds. Put on one zero, their energies agreed within 0.13 meV per atom in nine of ten, but about one magnetic run in fifty ended in another state."}}, "run_times": {"relaxation_and_ground_state": ["The learned potential PET-MAD, first guess at the structure, which DFT may not use (12 atoms): 19 s on 4 vCPUs (Intel Xeon).", "r²SCAN+rVV10 single point, 24 runs (spin-polarised): from 5 s (12 atoms, 32 k-points) to 44 s (24 atoms, 60 k-points) on 16 vCPUs, summing to 6.0 min.", "r²SCAN+rVV10 single point (12 atoms, 36 k-points, light settings): 16 s on 4 vCPUs (Intel Xeon).", "r²SCAN+rVV10 relaxation, 3 runs (12 atoms, spin-polarised): from 6 s (32 k-points, 2 steps) to 26 s (60 k-points, 7 steps) on 16 vCPUs, summing to 49 s.", "r²SCAN+rVV10 single point with band energies, 3 runs (24 atoms, spin-polarised): from 38 s (18 k-points, bands at 14 k-points) to 3.1 min (60 k-points, bands at 139 k-points) on 16 vCPUs (Intel Xeon), summing to 5.0 min.", "r²SCAN+rVV10+SOC single point with band energies, 2 runs (24 atoms, 18 k-points): 38 s (with a search for the band edges over many further k-points) and 50 s (bands at 14 k-points) on 16 vCPUs (Intel Xeon).", "Together these used 3.6 vCPU-hours."]}}